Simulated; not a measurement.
{"formula": "CaMoO4", "space_group": "I4_1/a", "property": "point defect", "of": {"defect": "Nb on Mo's site"}, "method": {"name": "r²SCAN supercell at one k-point, searched from several starting structures in PBEsol, relaxed in VASP, given its energies by single points in our DFT code, corrected for its size, and set against HSE06's band edges, with VASP's changes of energy in a larger supercell of 144 atoms", "program": "VASP 6.6.1 for the supercells' structures, with our DFT code for their energies, our DFT code for the band edges and the permittivity, and pydefect 0.10.1 for the correction", "known_error": "Twenty-four acceptors' levels were 0.26 eV from measured ones on average, and mostly too deep, and localised holes were up to 0.8 eV too deep; formation energies were 0.5 eV off for Schottky and Frenkel pairs, nearly all in halides, and a like calculation of neutral oxygen vacancies was 0.8 eV off; those tests had no larger supercell, with which 21 acceptors' error fell from 0.22 to 0.16 eV. All those tests but the oxygen vacancies' had VASP's energies for the supercells, and not our DFT code's. The cells weren't relaxed again in our DFT code, which would usually change the energies only slightly. A capture's relaxation and emission peak are more sensitive to that."}, "notes": ["Charges from +3 to −1 were calculated, in a supercell of 60 atoms whose images lie 10.0 Å apart. There, at one mean-value k-point, away from Γ, VASP relaxed 21 defect structures with PBEsol, and then, with r²SCAN, the best at each charge that the defect held. A relaxation stops, often at its first step in the second functional, once it is predicted to gain under 4 meV more in the first or 8 meV in the second, and that gain is counted. One that runs out of steps may have up to 50 meV left. The size correction (after Kumagai and Oba) uses a static permittivity of 9.5 to 11.6 by axis.", "Where Nb has a partly filled d or f shell, its levels are less sure, since r²SCAN misplaces such a shell.", "The remaining notes are on the crystal's structure and ground state.", "In a wide-gap oxide of Ti, V, Nb, Ta, Mo or W, the gap in r²SCAN is typically 0 to 15% below the measured edge of absorption, by our tests."], "caution": "Some of these results are doubtful; see the notes after them.", "structure": {"origin_choice": 2, "cell": {"a": 5.226, "c": 11.382}, "sites": [["Ca", "4a", 0, 0.25, 0.125], ["Mo", "4b", 0, 0.25, 0.625], ["O", "16f", 0.1505, 0.0075, 0.7098]], "relaxed_in": "r²SCAN", "starting_structure": "a measured one from the Crystallography Open Database"}, "values": {"host_band_gap_eV": 4.88, "stable_charges": [1, 0, -1], "further_charges_may_be_stable": true, "transition_levels": [{"charges": "+1/0", "above_valence_band_eV": null, "below_conduction_band_eV": null}, {"charges": "0/-1", "above_valence_band_eV": 1.44, "below_conduction_band_eV": 3.44, "kind": "hole localised at the defect"}], "formation_energy_with_fermi_level_at_valence_band_top_eV": {"+1": 0.64, "0": 1.77, "-1": 3.21}, "formation_energy_with_fermi_level_in_mid_gap_eV": 0.77, "growth_for_these_energies": {"favours_the_defect": "most", "chemical_potentials_from_elements_at_0_K_eV": {"Nb": -8.13, "Mo": -6.5}, "in_equilibrium_with": ["O₂ gas at 1000 K and 1 bar", "solid Ca₂Nb₂O₇ from the Materials Project"]}, "unpaired_electrons": {"+1": 0, "0": 1, "-1": 0}}, "ground_state": {"method": "r²SCAN", "program": "our DFT code", "energy_above_hull_meV_per_atom": 0, "magnetic_order": "none"}, "notes_on_the_results": {"notes": ["Aligned by the mean electrostatic potential, HSE06's valence-band top lies 0.70 eV below r²SCAN's, and its conduction-band bottom 0.38 eV above r²SCAN's, whose gap is 3.80 eV with the supercell's settings. Unless it is said below, a deep level stays put while those edges move, so its depth changes by that edge's shift.", "The formation energies and levels are from single points in our DFT code with r²SCAN, at the same k-point, on the structures that VASP relaxed: the perfect cell's and the defect's at charges of +3, +2, +1, 0 and −1, and also as the trapped hole distorts it. The elements' energies are our DFT code's too, as the chemical potentials are. The structures, the spins, the orbitals that decide which states count, the changes in the larger supercell and the relaxation that follows a capture are VASP's. So are r²SCAN's own gap and band edges above, and the energy by which the perfect crystal traps a carrier, which therefore compares only roughly with the energies here.", "With r²SCAN, VASP also relaxed the states that are stable or nearly so in a larger supercell, of 144 atoms whose images lie 12.5 Å apart, and corrected them likewise. That changed their energies by −0.02 eV at +2, −0.08 eV at +1, +0.06 eV at 0 with the hole trapped and +0.04 eV at −1. The results include those changes, while the structures, the relaxation that follows a capture and any other state's energy are the first cell's. Counting from the valence-band top, the first cell alone gave (+2/+1) at 0.56 eV; (+1/0) unsettled at 1.01 eV; (0/−1) at 1.46 eV. Not all of that is settled.", "The level (+1/0) isn't settled, since if the localised hole comes out too deep, it comes out too near the valence band. The crossing (+1/−1) doesn't depend on that, and lies 1.29 eV above the valence-band top. At the level (0/−1) the hole is localised on a single O (one with 2 Ca and 1 Nb neighbours). Its energy is taken from the orbital that it empties, in the distorted cell with that orbital filled, since r²SCAN would spread it out, and moves with the valence-band top from r²SCAN to HSE06.", "At a charge of −1, it has 4 O at 1.88 Å, where Mo had 4 O at 1.78 Å. At a charge of +1, it has 5 O at 1.83 to 2.20 Å, where Mo had 4 O at 1.78 Å, and lies 0.5 Å off the site, and one O atom has moved 1.0 Å off its site, and two O have formed a bond of 1.49 Å. At a charge of +2, with one unpaired electron and 65% of the atoms' spin on two O, it has 5 O at 1.81 to 2.17 Å, where Mo had 4 O at 1.78 Å, and lies 0.6 Å off the site, and one O atom has moved 1.3 Å off its site, and two O have formed a bond of 1.38 Å. At a charge of 0 the defect has the localised hole. 70% of its orbital is on one O, with 9% on another O nearby. The first O's bond to Nb, of 1.88 Å, lengthens by 0.13 Å, and its 2 bonds to Ca, of 2.36 Å, lengthen by between 0.07 and 0.11 Å.", "No figures are given for its capture of an electron at a charge of 0, since the larger supercell changed the energies of the two charges, but the atoms' relaxation between them was calculated only in the smaller one.", "At a charge of +2 the last hole lies on the host, is repelled by the defect, and is bound by less than the valence-band top moves from r²SCAN to HSE06, so that charge isn't counted. By this method a hole also traps itself in the perfect crystal, by 0.41 eV, so no more than the rest of its depth binds it to the defect. Whether a charge more positive than +1 is stable isn't known, since that turns on an energy that this method can't give.", "These numbers aren't settled, and are only for information. With the Fermi level at the valence-band top, the formation energy came out at 0.13 eV at a charge of +2. Counted from the valence-band top, the runs put the level (+2/+1) at 0.50 eV and the level (+1/0) at 1.14 eV.", "O₂ is taken as no richer than at 1000 K and 1 bar, and all else is at 0 K. With the Fermi level less than 1.67 eV below the conduction-band bottom its energy is below zero, so it would form until it had pushed the Fermi level back.", "The charge 0 is stable by only 0.15 eV, which is within this method's error, so it may not be stable at all. This Nb has no valence electron left to give once the defect's charge is −1, so at +1 the further holes are on the host's atoms. Only the nearest neighbours are listed, so longer bonds may be left out. In such a compound of Mo, HSE06's gap may be too wide as well as too narrow, and the levels' depths err with it. The edges' error also passes into the formation energies of charged states, and of those with a shallow or localised carrier.", "The remaining notes are on the crystal's structure and ground state.", "Learned potentials relaxed some other structures of this formula and put them higher, and DFT didn't calculate them, so one may still be lower."]}, "run_times": {"this_property": ["Our DFT code, r²SCAN single point, 8 runs: from 8 s (12 atoms, 75 k-points) to 1.7 min (60 atoms, 1 k-point, spin-polarised) on 4 vCPUs, summing to 4.9 min.", "Our DFT code, HSE06 single point with band energies (12 atoms, 32 k-points, bands at 2 k-points): 21 s on 16 vCPUs (AMD EPYC).", "Our DFT code, r²SCAN single point with band energies, 2 runs (12 atoms, 128 k-points): 6 s (bands at 4 k-points) and 9 s (bands at 15 k-points) on 4 vCPUs.", "Our DFT code, r²SCAN DFPT Γ-point phonons, permittivity and Born charges with their ground state (12 atoms, 75 k-points, further k-points of its own for the field's response): 16 s on 16 vCPUs (AMD EPYC).", "pydefect, finite-size charge corrections, 32 runs: 2 to 4 s each on 4 vCPUs, summing to 72 s.", "Its runs, timed or not, include those on the perfect crystal, and any on an element, but not those behind its hull of competing phases."]}}